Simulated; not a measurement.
{"formula": "MnP3O9", "space_group": "Pccn", "property": "magnetic ground state among collinear orders", "method": {"name": "r²SCAN+U (U = 1.7 eV on Mn)", "program": "dft", "known_error": "On oxides and halides with a U in our tests, it told rightly whether a magnet has a net moment or is an antiferromagnet in 158 of 184, missed measured ordered moments by 0.3 μB on average, and gave an order to 10 of 11 that really have none. Its competing phases and elements may have used any of our builds. Put on one zero, their energies agreed within 0.13 meV per atom in nine of ten, but about one magnetic run in fifty ended in another state."}, "notes": ["The moments are spins alone, and a site's is that within a sphere whose radius is about 0.4 of its atom's shortest bond.", "A label such as O5 counts that element's sites, in the structure's order.", "In our tests on oxides, the gap in r²SCAN with a U missed measured ones by 0.5 eV on average, and was about as often too wide as too narrow."], "caution": "Some of these results are doubtful; see the notes after them.", "structure": {"cell": {"a": 6.407, "b": 10.729, "c": 9.71}, "sites": [["Mn", "4a", 0, 0, 0], ["P", "4c", 0.25, 0.25, 0.0834], ["P", "8e", 0.1333, 0.6357, 0.7855], ["O", "4d", 0.25, 0.75, 0.2119], ["O", "8e", 0.0932, 0.1925, 0.6903], ["O", "8e", 0.1095, 0.5338, 0.6809], ["O", "8e", 0.1518, 0.1525, 0.995], ["O", "8e", 0.2345, 0.6016, 0.9167]], "relaxed_in": "r²SCAN+U (U = 1.7 eV on Mn)", "starting_structure": "a calculated one from the Open Quantum Materials Database"}, "values": {"magnetic_order": "antiferromagnetic", "kind_of_order_is_decided_in_this_method": true, "net_moment_μB_per_formula_unit": 0.0, "site_moments_μB": {"Mn": [3.35, -3.35], "O5": [0.04, -0.04]}, "list_of_orders": [{"order": "the ground state's order (spins opposed in all of the Mn–Mn pairs at 5.82 Å, none at 6.25 Å and all at 7.24 Å)", "energy_meV_per_magnetic_atom": -0.7}, {"order": "spins opposed in half of the Mn–Mn pairs at 5.82 Å, none at 6.25 Å and half at 7.24 Å", "energy_meV_per_magnetic_atom": -0.3}, {"order": "spins opposed in half of the Mn–Mn pairs at 5.82 Å, half at 6.25 Å and half at 7.24 Å", "energy_meV_per_magnetic_atom": -0.3}, {"order": "parallel spins", "energy_meV_per_magnetic_atom": 0}]}, "ground_state": {"method": "r²SCAN+U", "program": "dft", "energy_above_hull_meV_per_atom": 0}, "notes_on_the_results": {"notes": ["By their coarse meshes of k-points, the list's energies can be several meV off.", "Spins are opposed in all of the Mn–Mn pairs at 5.82 Å and in none at 6.25 Å. The spins form alternating (001) layers, 4.9 Å apart.", "This is the lowest state found from 14 collinear starts. The list's distances and energies, per Mn, are from rougher runs with fewer k-points, on the structure relaxed from parallel spins. With the full k-points, and relaxed only where that promised a gain, this state lies 0.7 meV per Mn below parallel spins. Relaxing this order promised next to no gain, so its structure is the one to which the parallel start relaxed. The list leaves out further states, from +0.7 up.", "The electrons with a U may settle in several states, and this is the lowest that a search found in this cell."]}}